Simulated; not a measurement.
{"formula": "Mg2GaAl", "space_group": "P2_1/m", "property": "Bader charges", "method": {"name": "r²SCAN, with Bader's analysis of the density", "program": "our DFT code", "known_error": "In our tests on over 100 crystals, our DFT code's and VASP's mean charges of an element differed by 0.01 e in the median, and by about 0.3 e at most, in perchlorates, where our DFT code's match a calculation with all the electrons."}, "notes": ["A Bader charge is not an oxidation state: in a salt it's usually smaller, and in an alloy it also counts how the atoms share the space.", "Our own script averages the atoms' charges, and gives any maximum of the density on a bond between two like atoms of a non-metal or metalloid to those atoms.", "Electrons between the atoms, as in an electride, count as an atom's unless the density has a maximum there."], "caution": "The crystal's structure or ground state is in some doubt; see the notes after the results.", "structure": {"cell": {"a": 5.35, "b": 4.16, "c": 7.675, "beta": 107.23}, "sites": [["Mg", "2e", 0.1911, 0.25, 0.4213], ["Mg", "2e", 0.7321, 0.25, 0.9314], ["Ga", "2e", 0.1536, 0.25, 0.7922], ["Al", "2e", 0.6236, 0.25, 0.2863]], "relaxed_in": "r²SCAN", "starting_structure": "a calculated one from the Alexandria database"}, "values": {"mean_charges_e": {"Mg": 1.5, "Ga": -2.47, "Al": -0.53}, "mean_basin_volumes_Å3": {"Mg": 7.6, "Ga": 37.9, "Al": 28.4}}, "ground_state": {"method": "r²SCAN", "program": "our DFT code", "energy_above_hull_meV_per_atom": 63, "magnetic_order": "none"}, "notes_on_the_results": {"notes": ["The remaining notes are on the crystal's structure and ground state.", "Started from a learned potential's guess instead, DFT relaxes the crystal into another form, with space group Cmcm and 18.71 Å³ per atom, which is 16 meV per atom lower, and which the energy above the hull doesn't count."]}, "run_times": {"this_property": ["Our DFT code, r²SCAN single point with Bader charges (8 atoms, 560 k-points): 14 s on 16 vCPUs (Intel Xeon)."]}}